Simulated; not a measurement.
{"formula": "NaPdInF6", "space_group": "P-31c", "property": "Bader charges", "method": {"name": "r²SCAN, with Bader's analysis of the density", "program": "our DFT code", "known_error": "In our tests on over 100 crystals, our DFT code's and VASP's mean charges of an element differed by 0.01 e in the median, and by about 0.3 e at most, in perchlorates, where our DFT code's match a calculation with all the electrons."}, "notes": ["A Bader charge is not an oxidation state: in a salt it's usually smaller, and in an alloy it also counts how the atoms share the space.", "Our own script averages the atoms' charges, and gives any maximum of the density on a bond between two like atoms of a non-metal or metalloid to those atoms.", "The remaining notes are on the crystal's structure and ground state.", "r²SCAN can choose the wrong magnetic order, or give one to a crystal that really has none."], "caution": "The crystal's structure or ground state is in some doubt; see the notes after the results.", "values": {"mean_charges_e": {"Na": 0.92, "Pd": 1.31, "In": 2.18, "F": -0.73}, "mean_basin_volumes_Å3": {"Na": 8.5, "Pd": 15.4, "In": 11.4, "F": 15.5}}, "structure": {"cell": {"a": 5.635, "c": 9.322}, "sites": [["Na", "2b", 0, 0, 0], ["Pd", "2c", "1/3", "2/3", 0.25], ["In", "2d", "2/3", "1/3", 0.25], ["F", "12i", 0.0128, 0.3555, 0.6327]], "relaxed_in": "r²SCAN", "starting_structure": "a calculated one from the Alexandria database"}, "ground_state": {"method": "r²SCAN", "program": "our DFT code", "energy_above_hull_meV_per_atom": 33, "magnetic_order": "ferromagnetic", "kind_of_order_is_decided_in_this_method": false}, "notes_on_the_results": {"notes": ["The remaining notes are on the crystal's structure and ground state.", "The magnetic order is undecided, since the lowest states are too close to rank with confidence.", "Without a U, the gap in r²SCAN of a compound with moments on an open d shell can be several times too narrow."]}, "run_times": {"this_property": ["Our DFT code, r²SCAN single point with Bader charges (18 atoms, 196 k-points, spin-polarised): 34 s on 16 vCPUs (Intel Xeon)."]}}